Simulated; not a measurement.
{"formula": "NpIBr3", "space_group": "Pmma", "property": "band gap", "method": {"name": "HSE06, without phonons or spin–orbit coupling", "program": "dft", "known_error": "We have no test on such magnets, and in our tests on four magnetic dioxides of actinides HSE06 missed the measured gap by 0.3 eV on average."}, "notes": ["Whether the gap is direct is judged in the zone of the magnetic cell, which is twice as large as the crystal's primitive cell and folds its bands.", "HSE06 with spin–orbit coupling isn't set up here for magnets.", "Spin–orbit coupling, which is left out, splits a partly filled f shell, and may change this gap markedly.", "The remaining notes are on the crystal's structure and ground state.", "A partly filled 5f shell has several states in r²SCAN, and a calculation can end in one that is up to 0.1 eV per atom above the lowest, with another gap and another ranking of the magnetic orders.", "The ground state's moments on neptunium are the spins alone, without the orbital moments that spin–orbit coupling brings. The real moments on neptunium, and their order, may be quite different, or they may vanish.", "r²SCAN puts the filled 5f levels of neptunium too high and the empty ones too low, so the real gap may be much wider than r²SCAN's, as it was by 1.5 to 2 eV in our tests of three dioxides.", "r²SCAN+rVV10 can choose the wrong magnetic order, or give one to a crystal that really has none."], "caution": "The crystal's structure or ground state is in some doubt; see the notes after the results.", "structure": {"cell": {"a": 9.138, "b": 4.273, "c": 9.435}, "sites": [["Np", "2e", 0.25, 0, 0.2315], ["I", "2e", 0.25, 0, 0.538], ["Br", "2e", 0.25, 0, 0.9501], ["Br", "4j", 0.0438, 0.5, 0.2315]], "relaxed_in": "r²SCAN+rVV10", "starting_structure": "a calculated one from the Alexandria database"}, "values": {"band_gap_eV": 1.7, "gap_type": "indirect", "least_direct_gap_eV": 1.87, "band_gap_with_spin_orbit_eV": null}, "ground_state": {"method": "r²SCAN+rVV10", "program": "dft", "energy_above_hull_meV_per_atom": 100, "band_gap_eV": 0.84, "magnetic_order": "antiferromagnetic", "kind_of_order_is_decided_in_this_method": false}, "notes_on_the_results": {"notes": ["The remaining notes are on the crystal's structure and ground state.", "Its orders lie further apart than couplings of spins could put them, mostly by their fillings of the 5f orbitals, so the order is in doubt."]}, "run_times": {"this_property": ["HSE06 single point with band energies, with its SCF unconverged, 2 runs (20 atoms, 18 k-points, bands at 8 k-points, spin-polarised): 1.8 to 4.2 min each on 32 vCPUs (Intel Xeon).", "PBEsol+U single point, 2 runs (20 atoms, 4 k-points, spin-polarised): 31 to 89 s each on 4 vCPUs (Intel Xeon).", "PBEsol+U single point (20 atoms, 4 k-points, spin-polarised): 1.9 min on 16 vCPUs (Intel Xeon).", "PBEsol+U search for the lowest filling of the orbitals (20 atoms, 4 k-points, spin-polarised, light settings): 6.4 min on 4 vCPUs (Intel Xeon).", "HSE06 single point with band energies (20 atoms, 18 k-points, bands at 8 k-points, spin-polarised): 16 min on 32 vCPUs (Intel Xeon).", "Together these used 13 vCPU-hours."]}}